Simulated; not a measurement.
{"formula": "LaSnSi", "space_group": "Cmcm", "property": "plasma frequency and Fermi velocity", "method": {"name": "r²SCAN", "program": "The DFT code and BoltzTraP2 26.3.1", "known_error": "In our tests on 28 metals, its plasma frequencies missed the measured ones by 13% in the median and were mostly too high, most of all in the magnets Fe and FeSn, at 1.7 and 2.6 times the measured."}, "notes": ["BoltzTraP2 interpolated the bands from 224 irreducible k-points. The sums over the Fermi surface are at 300 K, without spin–orbit coupling. The plasma frequency is Drude's, unscreened. All electrons are taken to have one mean free path λ, which isn't calculated. Correlations that make electrons heavier are left out."], "values": {"plasma_frequency_eV": 4.03, "rms_fermi_velocity_1e5_m_per_s": 6.4, "resistivity_times_mean_free_path_1e-16_ohm_m2": 21.2, "lowest_plasma_frequency_eV": 1.69, "highest_plasma_frequency_eV": 5.31, "resistivity_times_mean_free_path_along_best_axis_1e-16_ohm_m2": 12.7, "resistivity_times_mean_free_path_along_worst_axis_1e-16_ohm_m2": 86.9}, "structure": {"cell": {"a": 4.319, "b": 18.784, "c": 3.993}, "sites": [["La", "4c", 0, 0.0973, 0.25], ["Sn", "4c", 0, 0.7345, 0.25], ["Si", "4c", 0, 0.4641, 0.25]], "relaxed_in": "r²SCAN", "starting_structure": "a calculated one from the Alexandria database"}, "ground_state": {"method": "r²SCAN", "program": "dft", "energy_above_hull_meV_per_atom": 67, "magnetic_order": "none"}, "notes_on_the_results": {"notes": ["The plasma frequency is 5.31 eV along c, 4.19 along a and 1.69 along b, with a root mean square of 4.03. On their own k-mesh, these sums have 0.41 states per eV and atom at the Fermi level.", "The resistivity times λ is 12.7 × 10⁻¹⁶ Ω m² along c, 19.5 along a and 86.9 along b, with a harmonic mean of 21.2."]}, "run_times": {"this_property": ["r²SCAN single point with band energies (6 atoms, 270 k-points, bands at 96 k-points): 13 s on 4 vCPUs (Intel Xeon).", "r²SCAN single point with band energies, 2 runs (6 atoms, 270 k-points): 7 s (bands at 224 k-points) and 14 s (bands at 320 k-points) on 16 vCPUs (Intel Xeon).", "BoltzTraP2, band interpolation and Boltzmann transport, 2 runs (6 atoms): 4 s (4 bands, 224 irreducible k-points) and 5 s (3 bands, 96 irreducible k-points) on 4 vCPUs (Intel Xeon).", "Together these used 7.1 vCPU-minutes."]}}